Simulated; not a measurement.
{"reaction": "Ir(MeCp)(C2H4)2 → Ir(MeCp)(C2H4) + C2H4", "what": "Loss of C2H4 from bis(ethylene)(methylcyclopentadienyl)iridium as a neutral molecule, in the gas", "ligands": {"MeCp": "methylcyclopentadienyl", "C2H4": "ethylene"}, "about": "Each species is calculated as one uncharged molecule in vacuum, in its lowest form found, whatever its form in a real solid, liquid or vapour. Molecules are chosen to fill series, and some have never been made.", "series": ["Loss of C2H4 from M(MeCp)(C2H4)2 as a neutral molecule, in the gas", "Loss of C2H4 from Ir(C2H4)2Z as a neutral molecule, in the gas"], "method": {"program": "The DFT code, in Gaussian basis sets, with all electrons and scalar relativity (X2C).", "structures": "Shapes, conformers and spins were searched with the learned potential OrbMol-v2. The lowest few of each spin were then relaxed in PBE0-D3(BJ), which also gave the harmonic vibrations. That used x2c-TZVPPall on C and H, and the energies' basis on other atoms.", "energies": "Single points on those structures, each with a search for lower electronic states, in x2c-TZVPPall (quadruple zeta from K on) with added diffuse functions, and with no counterpoise correction. Open shells are unrestricted, and so is a singlet where that lowers it. Each species has the spin that is lowest in ωB97M-V, which is the main method. ωB97M(2) is a double hybrid. Its second-order term can fail badly for a partly filled d shell, above all in the first row.", "CCSD(T)": "On restricted Hartree–Fock orbitals, in x2c-TZVPPall, plus MP2's change on going to x2c-QZVPPall with added diffuse functions. Hf to Hg instead have cc-pwCVTZ-PP and cc-pwCVQZ-PP, with core potentials. The valence is correlated, with any shells just under it, and the rest is frozen. It isn't extrapolated to a complete basis.", "thermal_terms": "An ideal gas at 1 bar, of rigid rotors with PBE0-D3(BJ)'s unscaled harmonic vibrations. The entropy of modes under about 100 cm⁻¹ is damped by Grimme's formula. Only one conformer counts, so entropies and free energies of floppy molecules are rough. All the methods share these terms, and the spin–orbit shift.", "charges_and_bond_orders": "Intrinsic charges and spin populations come from the DFT code's own form of intrinsic atomic orbitals, and bond orders are Wiberg–Mayer indices in similar orbitals.", "spin_orbit_coupling": "Its shift is that of self-consistent two-component PBE0, in a triple-zeta basis with spin–orbit core potentials on heavy atoms. A light degenerate radical has its first-order lowering instead, and a free F, Cl or Br atom has its hydride's shift plus that lowering (an atom's from the DFT code's built-in PBE atom)."}, "check_against_measurements": "This reaction counts as unchecked, as the check had too few cases like it. On 25 measured binding enthalpies of neutral ligands (mostly CO on transition metals, and amines and ethers on group 13), ωB97M-V is off by a mean of 13 kJ/mol (12%), and misses the marks that were set beforehand.", "check_of_the_search": "Of 139 random reactions that were searched again, with 2.5 times the effort and other random starts, 0 of 263 species and 2 of 32 saddles came out over 4 kJ/mol lower. The largest fall in a barrier was 41 kJ/mol (13%). The reaction enthalpies moved by a mean of 0.1 kJ/mol (0.04%). That leaves out 1 whose repeat hadn't ended.", "products_less_reactants": {"enthalpy_at_298_K_kJ_per_mol": {"ωB97M-V": 197.3, "PBE0-D3(BJ)": 206.6, "r²SCAN-D4": 203.8, "ωB97M(2)": 211.3, "CCSD(T)": 199.1}, "agreement": "The 5 values agree on its sign. They span 14 kJ/mol, or 7% of ωB97M-V's.", "its_parts_kJ_per_mol": {"ωB97M-V electronic energy": 213.0, "spin–orbit shift": -4.4, "PBE0-D3(BJ) zero-point energy": -15.8, "heating to 298 K": 4.5}, "PBE0-D3(BJ)_entropy_at_298_K_J_per_mol_K": 173, "ωB97M-V_Gibbs_energy_at_1_bar_kJ_per_mol": {"298 K": 146, "500 K": 110, "700 K": 76}, "D3(BJ)_dispersion's_part_of_PBE0's_value_kJ_per_mol": 20.0}, "the_broken_bond_in_PBE0-D3(BJ)": {"ligand": "C2H4", "binds": "by 2 of its 2 possible donor atoms", "distances_Å": {"Ir–C": [2.1, 2.106]}, "sum_of_those_bonds'_orders": 1.17, "ligand's_intrinsic_charge_e": -0.28, "ligand's_Bader_charge_e": -0.21, "electronic_energy_to_part_the_unrelaxed_fragments_kJ_per_mol": 346, "their_relaxation_afterwards_kJ_per_mol": {"the rest": -54, "the ligand": -69}}, "ceilings_on_the_rate": {"method": "A rough ceiling, as no path was searched: the equilibrium constant, times the rate at which the two products would rejoin if every collision of hard spheres 5 Å across did so, and at most kT/h. A barrier to rejoining, a change of spin or the need to line up makes the real rate lower, perhaps by powers of ten. It's the forward rate alone, in the high-pressure limit, so a small molecule at a reactor's pressure can be far slower, and a surface far faster. The rates aren't checked against measurements, and an error of 10 kJ/mol changes one 8-fold at 300 °C. The methods share their entropies, whose error can be tenfold too, and isn't in the spread.", "200 °C": {"log10_of_the_rate_per_s": {"ωB97M-V": -2.8, "PBE0-D3(BJ)": -3.8, "r²SCAN-D4": -3.5, "ωB97M(2)": -4.4, "CCSD(T)": -3.0}, "spread_across_methods_in_powers_of_ten": 1.5, "in_ωB97M-V": {"set_by": "the products' parting", "ΔH_kJ_per_mol": 197, "log10_of_the_prefactor_of_exp(−ΔH/RT)_per_s": 18.9}}, "300 °C": {"log10_of_the_rate_per_s": {"ωB97M-V": 0.9, "PBE0-D3(BJ)": 0.1, "r²SCAN-D4": 0.4, "ωB97M(2)": -0.3, "CCSD(T)": 0.8}, "spread_across_methods_in_powers_of_ten": 1.3, "in_ωB97M-V": {"set_by": "the products' parting", "ΔH_kJ_per_mol": 196, "log10_of_the_prefactor_of_exp(−ΔH/RT)_per_s": 18.8}}, "400 °C": {"log10_of_the_rate_per_s": {"ωB97M-V": 3.6, "PBE0-D3(BJ)": 2.9, "r²SCAN-D4": 3.1, "ωB97M(2)": 2.5, "CCSD(T)": 3.4}, "spread_across_methods_in_powers_of_ten": 1.1, "in_ωB97M-V": {"set_by": "the products' parting", "ΔH_kJ_per_mol": 195, "log10_of_the_prefactor_of_exp(−ΔH/RT)_per_s": 18.7}}}, "species": [{"species": "Ir(MeCp)(C2H4)2", "name": "bis(ethylene)(methylcyclopentadienyl)iridium", "formula": "C10H15Ir", "spin": "singlet", "spins_tried": ["singlet", "triplet"], "starts_relaxed": {"by the learned potential": 38, "by DFT, until clearly higher": 7}, "in_PBE0-D3(BJ)": {"bonds_to_the_centre": [{"ligand": "MeCp", "count": 1, "binds": "by 5 of its 5 possible donor atoms", "distances_Å": {"Ir–C": [2.175, 2.228, 2.229, 2.24, 2.273]}, "sum_of_those_bonds'_orders": 1.27, "ligand's_intrinsic_charge_e": -0.32}, {"ligand": "C2H4", "count": 2, "binds": "by 2 of its 2 possible donor atoms", "distances_Å": {"Ir–C": [2.1, 2.106]}, "sum_of_those_bonds'_orders": 1.17, "ligand's_intrinsic_charge_e": -0.28}], "angles_degrees": {"C2H4–Ir–C2H4": [94], "C2H4–Ir–MeCp": [133, 134]}, "centre's_charge_e": {"intrinsic": 0.87, "Bader": 0.6}, "dipole_moment_D": 1.94, "highest_filled_level_eV": -5.83, "orbital_gap_eV": 5.65, "zero_point_energy_kJ_per_mol": 582.2, "entropy_at_298_K_J_per_mol_K": 451, "strongest_harmonic_infrared_bands_[cm⁻¹,km/mol]": [[1212, 33], [3049, 29], [3112, 75], [3125, 51], [3207, 62]], "atoms_Å": "Ir 0.000 0.000 0.000; C 0.285 1.715 1.394; C 0.289 0.541 2.189; C -0.635 0.219 3.310; C 1.383 -0.264 1.743; C 2.074 0.411 0.702; C 1.368 1.628 0.456; H -0.413 2.533 1.487; H -0.822 -0.854 3.372; H -1.594 0.723 3.185; H -0.208 0.536 4.265; H 1.642 -1.231 2.148; H 2.961 0.068 0.195; H 1.641 2.383 -0.265; C -1.685 -1.245 0.145; C -0.532 -2.033 -0.144; H -2.426 -1.097 -0.634; H -2.111 -1.262 1.144; H -0.415 -2.475 -1.127; H -0.083 -2.626 0.647; C -0.978 0.924 -1.612; C 0.017 0.019 -2.094; H -0.780 1.991 -1.641; H -2.027 0.679 -1.725; H -0.300 -0.908 -2.560; H 0.943 0.410 -2.504"}}, {"species": "Ir(MeCp)(C2H4)", "name": "(ethylene)(methylcyclopentadienyl)iridium", "formula": "C8H11Ir", "spin": "singlet", "spins_tried": ["singlet", "triplet"], "starts_relaxed": {"by the learned potential": 54, "by DFT, until clearly higher": 4}, "in_PBE0-D3(BJ)": {"bonds_to_the_centre": [{"ligand": "MeCp", "count": 1, "binds": "by 5 of its 5 possible donor atoms", "distances_Å": {"Ir–C": [2.065, 2.192, 2.201, 2.228, 2.235]}, "sum_of_those_bonds'_orders": 1.86, "ligand's_intrinsic_charge_e": -0.19}, {"ligand": "C2H4", "count": 1, "binds": "by 2 of its 2 possible donor atoms", "distances_Å": {"Ir–C": [2.058, 2.058]}, "sum_of_those_bonds'_orders": 1.34, "ligand's_intrinsic_charge_e": -0.45}], "angles_degrees": {"C2H4–Ir–MeCp": [159]}, "centre's_charge_e": {"intrinsic": 0.64, "Bader": 0.46}, "dipole_moment_D": 1.89, "highest_filled_level_eV": -5.5, "orbital_gap_eV": 3.61, "zero_point_energy_kJ_per_mol": 432.3, "entropy_at_298_K_J_per_mol_K": 406, "strongest_harmonic_infrared_bands_[cm⁻¹,km/mol]": [[479, 18], [824, 50], [1047, 31], [1151, 54], [3046, 18]], "atoms_Å": "Ir 0.000 0.000 0.000; C -0.284 1.973 -0.910; C -1.447 1.460 -0.199; C -2.792 1.235 -0.789; C -1.128 1.447 1.217; C 0.229 1.770 1.333; C 0.747 2.106 0.025; H -0.227 2.159 -1.971; H -2.712 0.884 -1.818; H -3.362 2.169 -0.792; H -3.351 0.497 -0.214; H -1.801 1.174 2.014; H 0.807 1.763 2.244; H 1.766 2.388 -0.187; C -0.525 -1.989 0.058; C 0.050 -1.647 -1.232; H 0.094 -2.566 0.746; H -1.580 -2.224 0.159; H -0.560 -1.619 -2.130; H 1.066 -1.989 -1.434"}}, {"species": "C2H4", "name": "ethylene", "formula": "C2H4", "smiles": "C=C", "spin": "singlet"}], "run_times": ["search over shapes, conformers and spins, with the learned potential OrbMol-v2, 3 runs (6 to 26 atoms): 14 to 185 s each on 4 vCPUs (AMD EPYC).", "PBE0-D3(BJ) relaxations and vibrations, in the DFT code (26 atoms): 683 s on 16 vCPUs (AMD EPYC).", "single points in four functionals, with PBE0's charges and bond orders, in the DFT code (26 atoms): 204 s on 16 vCPUs (AMD EPYC).", "PBE0-D3(BJ) relaxations and vibrations, in the DFT code (20 atoms): 733 s on 8 vCPUs (AMD EPYC).", "single points in four functionals, with PBE0's charges and bond orders, in the DFT code (20 atoms): 562 s on 8 vCPUs (AMD EPYC).", "PBE0-D3(BJ) relaxations and vibrations, in the DFT code (6 atoms): 10 s on 4 vCPUs (AMD EPYC).", "single points in four functionals, with PBE0's charges and bond orders, in the DFT code (6 atoms): 17 s on 4 vCPUs (AMD EPYC).", "PBE0 single points without and with spin–orbit coupling, in the DFT code, 2 runs (20 to 26 atoms): 20 to 27 s each on 8 vCPUs (AMD EPYC).", "CCSD(T) in a triple-zeta basis, and MP2 in a quadruple-zeta one, in the DFT code (26 atoms): 46 s on one H200.", "CCSD(T) in a triple-zeta basis, and MP2 in a quadruple-zeta one, in the DFT code (20 atoms): 516 s on 32 vCPUs (AMD EPYC).", "PBE0 single points without and with spin–orbit coupling, in the DFT code (6 atoms): 3 s on 4 vCPUs (AMD EPYC).", "CCSD(T) in a triple-zeta basis, and MP2 in a quadruple-zeta one, in the DFT code (6 atoms): 5 s on 4 vCPUs (AMD EPYC).", "PBE0-D3(BJ) single points of the two unrelaxed fragments, in the DFT code (20 atoms): 53 s on 8 vCPUs (AMD EPYC)."]}